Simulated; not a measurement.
{"formula": "La2Au4Ga3Ge", "space_group": "P-4m2", "property": "Bader charges", "method": {"name": "r²SCAN, with Bader's analysis of the density", "program": "our DFT code", "known_error": "In our tests on over 100 crystals, our DFT code's and VASP's mean charges of an element differed by 0.01 e in the median, and by about 0.3 e at most, in perchlorates, where our DFT code's match a calculation with all the electrons."}, "notes": ["Sites are numbered by element in the order of the structure's list, and are given only where an element's atoms differ by 0.05 e or more.", "A Bader charge is not an oxidation state: in a salt it's usually smaller, and in an alloy it also counts how the atoms share the space.", "Our own script averages the atoms' charges, and gives any maximum of the density on a bond between two like atoms of a non-metal or metalloid to those atoms.", "Electrons between the atoms, as in an electride, count as an atom's unless the density has a maximum there.", "The values leave out spin–orbit coupling."], "values": {"mean_charges_e": {"La": 1.65, "Au": -1.08, "Ga": 0.32, "Ge": 0.06}, "charges_of_unlike_sites_e": {"Au1": -0.95, "Au2": -0.94, "Au3": -1.21}, "mean_basin_volumes_Å3": {"La": 22.5, "Au": 24.8, "Ga": 15.6, "Ge": 18.0}}, "structure": {"cell": {"a": 4.487, "c": 10.383}, "sites": [["La", "2g", 0, 0.5, 0.251], ["Au", "1a", 0, 0, 0], ["Au", "1b", 0.5, 0.5, 0], ["Au", "2g", 0, 0.5, 0.6282], ["Ga", "1c", 0.5, 0.5, 0.5], ["Ga", "2g", 0, 0.5, 0.8712], ["Ge", "1d", 0, 0, 0.5]], "relaxed_in": "r²SCAN", "starting_structure": "a calculated one from the Alexandria database"}, "ground_state": {"method": "r²SCAN", "program": "our DFT code", "energy_above_hull_meV_per_atom": 23, "magnetic_order": "none"}, "run_times": {"this_property": ["Our DFT code, r²SCAN single point with Bader charges (10 atoms, 432 k-points): 51 s on 4 vCPUs (AMD EPYC)."]}}